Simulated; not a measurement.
{"material": "amorphous Zr₉₁Hf₉ oxide", "family": "optical oxide films and glasses", "design": {"base": "Zr", "second": "Hf", "second_percent": 9, "third": null, "third_percent": 0, "fourth": null, "fourth_percent": 0}, "nominal_atomic_percent": {"Hf": 3.0, "O": 66.67, "Zr": 30.33}, "method": "One cell of this glass, which learned potentials quenched from the melt and DFT then relaxed. One cell's values scatter about the glass's. Springs kept the hot anions from pairing. So fast a quench leaves more disorder than a real glass has, and the composition may really crystallise or unmix. VASP then calculated the cells in r²SCAN+rVV10 at one k-point, without spin. A cell counts as relaxed if no force is over 0.15 eV/Å. A learned potential proposes how the ions follow a strain or a field, and directions in which it slides are pinned. That can leave one cell's modulus a fifth too high. The moduli are Voigt's averages, an upper bound. Neighbours are counted within 1.32 times the cation's usual distance to its three nearest anions, and their means are over the cations. The mean bond length averages each kind of bond's median. The formation energy is from the elements' crystals and molecules, whose runs had their own cutoff and k-meshes, with no correction. The electrons' responses are plain r²SCAN's. The spectrum is of independent electrons on a finer mesh, with the empty bands raised by HSE06's shift. Tauc's line is fitted where α is 30,000 to 200,000 per cm, and no gap is given where it ends well below the cells' lowest transitions. The index is at 633 nm, from ε∞ in a finite field, with that spectrum's dispersion.", "check_against_measurements": {"summary": "Against measurements on dense films and bulk glasses of oxides and oxynitrides, this method's mean error, and its root-mean-square error in a change, were: density 1% low and 5% (45 cases); Young's modulus 18% low and 21% (29 cases); index 1% high and 3% (34 cases); dielectric constant κ 3% low and 37% (76 cases); Tauc gap 13% low and 23% (31 cases, and 1 with no value). Over amorphous materials of all sorts, they were 1% high and 2% for 50 bond lengths, and 1% high and 13% for 53 coordination numbers. No formation energy or thermal conductivity was compared.", "properties": {"density": {"bar": "met", "least_change_taken_as_resolved": "12%"}, "Young's modulus": {"bar": "missed, with an error in a change of 21% (23% among films), against a bar of 11% and 64% for predicting no change", "least_change_taken_as_resolved": "26%"}, "refractive index": {"bar": "missed, with an error in a change of 4.1% among films, against a bar of 3.5% and 19% for predicting no change", "least_change_taken_as_resolved": "7%"}, "dielectric constant κ": {"bar": "missed, with an error in a change of 37% (45% among films), against a bar of 15% and 90% for predicting no change", "least_change_taken_as_resolved": "57%"}, "Tauc gap": {"bar": "missed, with an error in a change of 23%, against a bar of 9% and 39% for predicting no change", "least_change_taken_as_resolved": "26%"}, "mean bond length": {"bar": "missed, with an error in a change of 2.7% among films, against a bar of 2% and 22% for predicting no change", "least_change_taken_as_resolved": "4%"}, "mean coordination number": {"bar": "missed, with an error in a change of 13% (15% among films), against a bar of 10% and 69% for predicting no change", "least_change_taken_as_resolved": "17%"}}}, "known_limit": "In the comparison with measurements, five of nine films with much La or Zr had a calculated κ of 1.6 to 1.8 times the measured one, though two of LaLuO₃ had a third too little. So a rise in κ that comes from adding either may not be real.", "atoms_in_the_cell": {"Hf": 3, "O": 66, "Zr": 30}, "density_g_per_cm3": 5.775, "youngs_modulus_gpa": 142.131, "mean_coordination": 6.424, "mean_bond_length_angstrom": 2.131, "formation_energy_ev_per_atom": -3.664, "bulk_modulus_gpa": 132.745, "shear_modulus_gpa": 53.774, "failures": [], "structure_from_the_learned_potential": {"cubic_cell_side_angstrom": 10.765, "positions_angstrom": {"Hf": [[9.618, 2.035, 9.661], [5.996, 9.004, 1.248], [4.196, 9.259, 6.564]], "O": [[2.065, 0.406, 0.471], [1.976, 0.24, 3.852], [5.167, 8.314, 5.089], [8.387, 7.536, 4.712], [5.352, 10.165, 10.51], [10.707, 2.861, 3.126], [10.71, 9.054, 6.775], [1.815, 3.552, 4.994], [2.629, 7.913, 3.24], [4.356, 0.105, 7.884], [3.661, 7.363, 7.284], [4.703, 9.733, 2.654], [9.857, 8.764, 9.821], [0.358, 3.605, 9.41], [6.004, 4.029, 7.374], [4.62, 7.346, 1.127], [5.986, 1.896, 8.699], [2.065, 8.996, 9.245], [0.145, 6.249, 9.597], [2.618, 6.296, 10.281], [2.529, 2.25, 2.291], [10.012, 0.426, 3.997], [2.305, 9.655, 6.583], [6.428, 7.621, 2.846], [2.782, 5.081, 7.917], [5.346, 3.541, 0.186], [1.631, 1.255, 6.773], [7.665, 10.027, 4.452], [9.173, 7.469, 2.131], [0.462, 6.102, 4.606], [7.707, 9.907, 1.665], [9.273, 4.872, 3.428], [2.824, 3.901, 0.278], [10.349, 2.04, 0.789], [3.837, 5.684, 4.767], [8.283, 5.727, 9.28], [8.989, 2.943, 5.29], [6.724, 2.139, 5.742], [7.627, 2.362, 2.802], [3.823, 3.328, 6.458], [0.204, 0.306, 9.166], [4.917, 1.502, 1.645], [9.098, 5.423, 6.295], [4.571, 0.319, 5.358], [6.338, 6.45, 6.714], [0.648, 7.634, 0.894], [1.686, 5.294, 2.291], [8.309, 0.413, 9.356], [7.287, 4.826, 1.644], [0.048, 8.653, 4.245], [5.559, 5.653, 9.404], [4.534, 5.068, 2.35], [0.183, 3.754, 6.864], [10.602, 10.128, 1.738], [9.886, 0.613, 6.617], [4.576, 2.748, 3.824], [8.585, 3.306, 8.258], [8.113, 2.915, 10.722], [9.931, 5.115, 0.848], [7.536, 10.44, 6.942], [6.608, 4.869, 4.34], [2.854, 2.021, 9.0], [7.3, 7.885, 10.504], [5.889, 8.824, 7.861], [0.519, 6.463, 7.262], [8.443, 8.014, 7.444]], "Zr": [[4.33, 5.507, 0.304], [3.98, 0.664, 3.403], [10.609, 4.102, 4.821], [7.736, 6.106, 3.131], [10.146, 7.324, 5.83], [7.084, 8.582, 5.852], [2.001, 3.227, 7.384], [8.381, 0.996, 5.336], [6.316, 10.683, 8.947], [5.077, 1.874, 6.76], [3.433, 2.0, 0.358], [9.985, 4.97, 8.2], [0.888, 7.189, 2.905], [0.741, 9.507, 0.03], [2.994, 4.069, 3.52], [9.073, 3.444, 1.859], [4.448, 5.467, 6.687], [0.704, 10.514, 5.469], [0.711, 1.16, 2.374], [7.489, 4.173, 5.961], [1.102, 5.016, 0.232], [9.358, 9.895, 8.059], [4.458, 7.194, 3.31], [2.017, 7.022, 8.473], [2.207, 0.18, 8.382], [9.308, 7.034, 0.086], [6.832, 7.092, 8.665], [9.014, 9.428, 2.991], [5.943, 3.257, 2.317], [6.767, 3.754, 9.406]]}}, "structure_relaxed_by_dft": {"cubic_cell_side_angstrom": 10.756, "positions_angstrom": {"Hf": [[9.62, 2.017, 9.672], [6.001, 9.006, 1.24], [4.178, 9.257, 6.584]], "O": [[2.248, 0.351, 0.046], [1.969, 0.247, 3.903], [5.14, 8.309, 5.088], [8.349, 7.496, 4.725], [5.351, 10.177, 10.518], [10.672, 2.889, 3.158], [10.703, 9.034, 6.786], [1.793, 3.549, 4.979], [2.581, 7.91, 3.205], [4.363, 0.089, 7.921], [3.655, 7.35, 7.266], [4.671, 9.688, 2.665], [9.861, 8.741, 9.794], [0.335, 3.577, 9.423], [5.961, 4.009, 7.411], [4.631, 7.358, 1.108], [5.987, 1.89, 8.755], [2.048, 8.944, 9.201], [0.16, 6.22, 9.586], [2.622, 6.267, 10.269], [2.519, 2.123, 2.213], [9.998, 0.445, 4.0], [2.296, 9.663, 6.621], [6.42, 7.632, 2.844], [2.776, 5.072, 7.885], [5.355, 3.535, 0.211], [1.623, 1.25, 6.82], [7.678, 10.013, 4.447], [9.172, 7.47, 2.136], [0.462, 6.104, 4.623], [7.719, 9.92, 1.656], [9.269, 4.906, 3.416], [2.843, 3.878, 0.298], [10.371, 2.037, 0.81], [3.793, 5.705, 4.739], [8.281, 5.721, 9.281], [8.95, 2.952, 5.285], [6.687, 2.133, 5.781], [7.632, 2.377, 2.829], [3.843, 3.363, 6.351], [0.175, 0.3, 9.152], [4.954, 1.484, 1.664], [9.079, 5.414, 6.301], [4.557, 0.334, 5.383], [6.339, 6.411, 6.707], [0.639, 7.622, 0.874], [1.659, 5.268, 2.284], [8.3, 0.404, 9.358], [7.276, 4.833, 1.631], [0.018, 8.643, 4.236], [5.566, 5.652, 9.415], [4.533, 5.089, 2.359], [0.173, 3.739, 6.861], [10.675, 10.145, 1.728], [9.866, 0.618, 6.62], [4.53, 2.754, 3.794], [8.566, 3.284, 8.255], [8.124, 2.91, 10.732], [9.925, 5.115, 0.85], [7.504, 10.431, 6.942], [6.601, 4.826, 4.336], [2.993, 2.122, 8.886], [7.29, 7.901, 10.49], [5.871, 8.795, 7.853], [0.497, 6.447, 7.256], [8.426, 8.008, 7.432]], "Zr": [[4.332, 5.507, 0.311], [3.967, 0.654, 3.417], [10.57, 4.124, 4.84], [7.71, 6.108, 3.138], [10.113, 7.321, 5.84], [7.058, 8.573, 5.832], [2.026, 3.225, 7.292], [8.351, 1.005, 5.344], [6.323, 10.66, 8.945], [5.043, 1.894, 6.827], [3.52, 1.992, 0.3], [9.976, 4.947, 8.199], [0.834, 7.167, 2.895], [0.763, 9.489, 10.746], [2.993, 4.096, 3.514], [9.068, 3.459, 1.856], [4.431, 5.47, 6.657], [0.719, 10.504, 5.524], [0.665, 1.19, 2.464], [7.457, 4.166, 5.993], [1.11, 4.971, 0.221], [9.348, 9.883, 8.051], [4.425, 7.245, 3.297], [2.008, 6.997, 8.458], [2.248, 0.227, 8.484], [9.311, 7.023, 0.085], [6.827, 7.085, 8.652], [9.035, 9.453, 2.98], [5.943, 3.257, 2.336], [6.77, 3.755, 9.418]]}}, "run_times": ["melt and quench on the learned potential PET-MAD-S 1.6 (with VASP's single points, to correct its pressure), 6 runs (99 atoms): 3,370 to 7,354 s each on 4 vCPUs (AMD EPYC, Intel Xeon).", "r²SCAN+rVV10 relaxation in VASP, 6 runs (99 atoms): 320 to 938 s each on 16 vCPUs (AMD EPYC, Intel Xeon).", "r²SCAN response to a field in VASP, 4 runs (99 atoms): 1,298 to 2,286 s each on 16 vCPUs (AMD EPYC, Intel Xeon).", "r²SCAN+rVV10 force constants in VASP, 4 runs (99 atoms): 503 to 773 s each on 16 vCPUs (AMD EPYC).", "r²SCAN+rVV10 elastic constants in VASP, 6 runs (99 atoms): 793 to 1,262 s each on 16 vCPUs (AMD EPYC, Intel Xeon).", "HSE06 levels in VASP, 4 runs (99 atoms): 181 to 412 s each on 16 vCPUs (AMD EPYC, Intel Xeon).", "r²SCAN optical spectrum in VASP, 4 runs (99 atoms): 625 to 1,554 s each on 16 vCPUs (AMD EPYC, Intel Xeon)."]}